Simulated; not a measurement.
{"formula": "Ti2CuZn", "space_group": "Fm-3m", "property": "Bader charges", "method": {"name": "r²SCAN, with Bader's analysis of the density", "program": "our DFT code", "known_error": "In our tests on over 100 crystals, our DFT code's and VASP's mean charges of an element differed by 0.01 e in the median, and by about 0.3 e at most, in perchlorates, where our DFT code's match a calculation with all the electrons."}, "notes": ["A Bader charge is not an oxidation state: in a salt it's usually smaller, and in an alloy it also counts how the atoms share the space.", "Our own script averages the atoms' charges, and gives any maximum of the density on a bond between two like atoms of a non-metal or metalloid to those atoms.", "Electrons between the atoms, as in an electride, count as an atom's unless the density has a maximum there.", "The remaining notes are on the crystal's structure and ground state.", "r²SCAN can give a metal moments that are too large, or that the real one lacks, and can choose the wrong order."], "values": {"mean_charges_e": {"Ti": 1.18, "Cu": -1.25, "Zn": -1.12}, "mean_basin_volumes_Å3": {"Ti": 11.6, "Cu": 18.1, "Zn": 18.4}}, "structure": {"cell": {"a": 6.206}, "sites": [["Ti", "8c", 0.25, 0.25, 0.25], ["Cu", "4a", 0, 0, 0], ["Zn", "4b", 0.5, 0.5, 0.5]], "relaxed_in": "r²SCAN", "starting_structure": "a calculated one from the Alexandria database"}, "ground_state": {"method": "r²SCAN", "program": "our DFT code", "energy_above_hull_meV_per_atom": 61, "magnetic_order": "ferromagnetic"}, "notes_on_the_results": {"notes": ["The remaining notes are on the crystal's structure and ground state.", "The search of magnetic orders also led to another form, with space group I4/mmm and 14.80 Å³ per atom, which is 19 meV per atom lower, and which the energy above the hull doesn't count."]}, "run_times": {"this_property": ["Our DFT code, r²SCAN single point with Bader charges (4 atoms, 16×16×16 k-mesh, spin-polarised): 46 s on 4 vCPUs (Intel Xeon)."]}}